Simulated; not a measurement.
{"formula": "SrCa2Ga2Al2", "space_group": "R-3m", "property": "electric field gradients and quadrupole couplings", "method": {"name": "r²SCAN", "program": "dft", "known_error": "In our tests on 74 crystals, 83 quadrupole couplings of various elements lay typically 10% from the measured ones, and within 25% four times in five, though small ones can be far off."}, "notes": ["The gradients are for atoms at rest. Vzz is the tensor's principal value of largest size. A coupling is the size of eQVzz/h, for the isotope's tabulated quadrupole moment Q (Stone, IAEA, INDC(NDS)-0833, 2021)."], "caution": "Some of these results are doubtful; see the notes after them.", "structure": {"cell": {"a": 4.511, "c": 30.971}, "sites": [["Sr", "3a", 0, 0, 0], ["Ca", "6c", 0, 0, 0.131], ["Ga", "6c", 0, 0, 0.2524], ["Al", "6c", 0, 0, 0.408]], "relaxed_in": "r²SCAN", "starting_structure": "a calculated one from the Alexandria database"}, "values": {"sites": {"Sr": {"Vzz_1e21_V_per_m2": -0.89, "asymmetry": 0.0, "isotope": "87Sr", "quadrupole_coupling_size_MHz": 6.55, "highest_NQR_line_MHz": 1.09}, "Ca": {"Vzz_1e21_V_per_m2": 2.31, "asymmetry": 0.0, "isotope": "43Ca", "quadrupole_coupling_size_MHz": 2.28, "highest_NQR_line_MHz": 0.489}, "Ga": {"Vzz_1e21_V_per_m2": 2.83, "asymmetry": 0.0, "isotope": "69Ga", "quadrupole_coupling_size_MHz": 11.7, "highest_NQR_line_MHz": 5.85}, "Al": {"Vzz_1e21_V_per_m2": 1.09, "asymmetry": 0.0, "Vzz_axis": "along c", "isotope": "27Al", "quadrupole_coupling_size_MHz": 3.86, "highest_NQR_line_MHz": 1.16}}}, "ground_state": {"method": "r²SCAN", "program": "dft", "energy_above_hull_meV_per_atom": 82, "magnetic_order": "none"}, "notes_on_the_results": {"notes": ["By Löwdin's projections, Al's p orbital along the axis of Vzz holds 0.85 electrons, and the two across it 0.73 each on average. These counts move charge from anions to cations, so they compare only between sites with like neighbours, and to about 0.03 electron. In our tests an imbalance of under 0.2 electron followed the gradient poorly.", "At Sr, Ca and Ga, a coarser mesh of k-points may change the gradient by up to a quarter, or by 0.04 × 10²¹ V/m² where it is small.", "The remaining notes are on the crystal's structure and ground state.", "Started from a learned potential's guess instead, DFT relaxes the crystal into another form, with space group R-3m and 29.12 Å³ per atom, which is 21 meV per atom lower, and which the energy above the hull doesn't count."]}, "run_times": {"this_property": ["r²SCAN single point with electric field gradients, 2 runs (7 atoms): 8 s (2,700 k-points) and 9 s (1,323 k-points) on 16 vCPUs.", "r²SCAN single point (7 atoms, 578 k-points): 13 s on 4 vCPUs (AMD EPYC).", "Together these used 5.4 vCPU-minutes."]}}